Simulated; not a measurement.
{"material": "amorphous Si₄₀Al₃₁Hf₂₉ oxynitride with 10% N", "nominal_atomic_percent": {"Al": 11.24, "Hf": 10.52, "N": 6.37, "O": 57.36, "Si": 14.51}, "how_its_cells_were_made": "The learned potential PET-MAD-S 1.6 cooled 6 melts of about 100 atoms (starting temperature 3900 to 4400 K) at 87 to 97 K/ps, with its pressure corrected to DFT's, to 45% of their starting temperature, and then to 300 K in a few ps. VASP, in r²SCAN+rVV10 without spin, then relaxed each glass's atoms and volume at 0 K. Springs kept the hot anions from pairing. So fast a quench leaves more disorder than a real glass has, and the composition may really crystallise or unmix.", "cell": "Number 2 of 6. One cell's values scatter about the glass's.", "atoms_in_the_cell": {"Al": 12, "Hf": 10, "N": 6, "O": 57, "Si": 14}, "structure": {"method": "A learned potential's quench, last relaxed in r²SCAN+rVV10 by our DFT code.", "cubic_cell_side_angstrom": 10.689, "positions_angstrom": {"Al": [[10.39, 5.36, 5.26], [10.5, 9.15, 5.33], [10.15, 1.47, 8.43], [3.69, 2.41, 6.36], [8.26, 5.74, 8.46], [8.53, 7.98, 0.55], [2.28, 2.58, 1.75], [5.52, 5.29, 7.64], [1.4, 4.28, 7.15], [1.99, 0.37, 6.47], [9.48, 10.26, 2.67], [2.29, 9.12, 10.62]], "Hf": [[2.73, 1.62, 9.04], [6.44, 5.27, 1.64], [2.38, 7.54, 6.01], [8.04, 0.24, 10.42], [5.1, 6.86, 10.17], [4.19, 8.45, 2.85], [1.01, 7.74, 2.66], [8.11, 9.03, 7.77], [10.35, 5.2, 1.88], [8.58, 1.21, 5.5]], "N": [[4.93, 9.94, 1.52], [8.1, 2.59, 3.98], [4.61, 6.41, 1.53], [6.28, 4.73, 3.63], [1.43, 7.58, 7.98], [9.13, 7.32, 8.01]], "O": [[1.81, 6.03, 1.81], [2.49, 7.73, 3.98], [6.74, 8.25, 6.56], [3.64, 5.26, 3.73], [10.57, 5.36, 7.12], [3.56, 0.83, 7.25], [7.8, 1.47, 1.36], [3.28, 3.95, 1.41], [7.54, 4.47, 7.41], [1.1, 2.99, 3.06], [5.24, 3.66, 8.13], [0.65, 3.76, 5.5], [7.99, 8.9, 9.81], [1.03, 0.77, 7.91], [7.19, 2.5, 9.18], [10.55, 1.29, 4.93], [5.59, 7.73, 4.11], [5.95, 4.24, 0.03], [10.37, 9.04, 3.59], [3.27, 1.36, 2.39], [2.34, 5.62, 6.35], [8.72, 5.05, 4.99], [9.11, 9.87, 6.09], [3.97, 6.06, 8.56], [5.79, 1.4, 3.11], [1.44, 9.56, 5.83], [0.42, 3.12, 8.67], [2.87, 7.49, 10.18], [10.01, 7.09, 1.23], [9.16, 2.4, 7.23], [6.53, 6.26, 8.77], [9.39, 5.03, 9.64], [6.13, 0.34, 9.97], [8.44, 4.73, 2.34], [9.92, 1.32, 10.24], [4.62, 3.47, 5.43], [2.35, 8.79, 1.67], [2.3, 1.76, 5.29], [4.36, 2.23, 9.97], [8.66, 9.56, 1.31], [0.01, 7.4, 5.78], [4.17, 8.16, 6.37], [2.7, 3.17, 7.62], [6.91, 1.84, 6.51], [0.41, 3.95, 0.56], [4.14, 10.11, 3.92], [1.5, 5.24, 9.23], [3.4, 10.38, 9.96], [1.71, 1.68, 0.24], [0.01, 0.59, 1.99], [7.17, 6.86, 0.71], [8.13, 0.15, 3.67], [0.16, 5.95, 3.65], [5.28, 8.68, 9.81], [0.75, 9.9, 10.49], [5.37, 5.9, 5.93], [8.76, 0.19, 8.44]], "Si": [[5.67, 3.09, 9.58], [7.59, 2.84, 7.59], [0.42, 0.66, 0.46], [4.93, 4.79, 4.61], [5.54, 7.64, 5.7], [7.39, 1.47, 2.91], [7.88, 4.24, 3.91], [2.41, 6.57, 8.91], [3.31, 5.39, 2.09], [4.53, 0.46, 2.71], [4.96, 10.11, 10.53], [10.63, 6.99, 7.43], [0.16, 4.33, 9.71], [0.96, 2.44, 4.57]]}}, "density": {"method": "The volume that VASP's r²SCAN+rVV10 gave after the learned potential's quench.", "known_error": "It was 4% from the measured density (root mean square) in 45 oxide glasses and dense films.", "g_per_cm3": 4.76}, "thermal_conductivity": {"method": "Calculated by the harmonic theory of Allen and Feldman, in r²SCAN+rVV10 without spin, by our plane-wave PAW DFT code. That relaxed the cell's atoms again at its volume, to 0.003 eV/Å, and found its force constants by perturbation theory, at 500 eV and Γ. They were interpolated to 4×4×4 wavevectors, with the long-ranged forces of the Born charges. A mode's diffusivity sums its couplings to the others by the heat flux, and we gave that sum's delta function a Gaussian's standard deviation of 1.4 meV, which is four spacings of the lower half of the modes. The modes have Bose–Einstein statistics, and the structure is frozen at every temperature. Anharmonicity, the long free paths of sound waves, any electrons' heat and a film's interfaces are left out.", "known_error": "It usually reads low, and it failed its check on films. For about 55 bulk oxide glasses at room temperature, it gave a median 0.8 of the measured value, and 0.65 to 1.1 for eight in ten. About a quarter of those were measured as diffusivities, which we multiplied by our own heat capacities. For 19 oxide and nitride films the median was 0.8 too, but that range was 0.5 to 1.6, and it predicted the changes between one laboratory's films no better than assuming none. In–Zn and In–Ga–Zn oxides read 0.45 to 0.75, and no oxide of Hf or Zr could be checked. Other temperatures are nearly unchecked, and the cold values can be much lower still, as Si₃N₄'s was at 100 K.", "at_300_k_w_per_m_k": 0.745, "along_x_y_and_z_at_300_k_w_per_m_k": [0.775, 0.735, 0.725], "by_temperature_w_per_m_k": {"100 K": 0.344, "150 K": 0.488, "200 K": 0.598, "250 K": 0.682, "300 K": 0.745, "400 K": 0.83, "500 K": 0.882, "600 K": 0.915}}, "dielectric_response": {"method": "Perturbation theory in r²SCAN+rVV10 by our DFT code, on a shifted 2×2×2 mesh, with the ions' part from the harmonic modes at Γ. One soft mode can dominate that part in a cell.", "known_error": "These weren't themselves checked against measurements. In 356 oxide cells both constants were a median 2% above those of a method in VASP, whose static constant erred by about 25% against measured oxides. That one was 1.6 to 1.8 times too high for five of nine films with much La or Zr, and only 0.4 to 0.6 of the four highest measured constants, those of Nb₂O₅, SrTa₂O₆, LaLuO₃ and a bismuth borate.", "electronic_dielectric_constant": 3.15, "static_dielectric_constant": 9.6, "mean_born_charges_e": {"Al": 2.93, "Hf": 4.44, "N": -2.35, "O": -1.96, "Si": 3.29}}, "run_times": ["r²SCAN+rVV10 relaxation, perturbation theory with a field and Allen–Feldman sums in our DFT code (99 atoms): 493 s on 16 vCPUs (AMD EPYC)."]}